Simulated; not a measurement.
{"formula": "Ca2Au3Al4Ge", "space_group": "P-4m2", "property": "Bader charges", "method": {"name": "r²SCAN, with Bader's analysis of the density", "program": "our DFT code", "known_error": "In our tests on over 100 crystals, our DFT code's and VASP's mean charges of an element differed by 0.01 e in the median, and by about 0.3 e at most, in perchlorates, where our DFT code's match a calculation with all the electrons."}, "notes": ["Sites are numbered by element in the order of the structure's list, and are given only where an element's atoms differ by 0.05 e or more.", "A Bader charge is not an oxidation state: in a salt it's usually smaller, and in an alloy it also counts how the atoms share the space.", "Our own script averages the atoms' charges, and gives any maximum of the density on a bond between two like atoms of a non-metal or metalloid to those atoms.", "Electrons between the atoms, as in an electride, count as an atom's unless the density has a maximum there.", "The values leave out spin–orbit coupling."], "structure": {"cell": {"a": 4.344, "c": 10.648}, "sites": [["Ca", "2g", 0, 0.5, 0.2489], ["Au", "1a", 0, 0, 0], ["Au", "2g", 0, 0.5, 0.6317], ["Al", "1c", 0.5, 0.5, 0.5], ["Al", "1d", 0, 0, 0.5], ["Al", "2g", 0, 0.5, 0.8649], ["Ge", "1b", 0.5, 0.5, 0]], "relaxed_in": "r²SCAN", "starting_structure": "a calculated one from the Alexandria database"}, "values": {"mean_charges_e": {"Ca": 1.43, "Au": -2.65, "Al": 1.6, "Ge": -1.3}, "charges_of_unlike_sites_e": {"Au1": -1.94, "Au2": -3.01, "Al1": 1.65, "Al2": 1.64, "Al3": 1.56}, "mean_basin_volumes_Å3": {"Ca": 14.4, "Au": 35.7, "Al": 9.6, "Ge": 26.8}}, "ground_state": {"method": "r²SCAN", "program": "our DFT code", "energy_above_hull_meV_per_atom": 41, "magnetic_order": "none"}, "run_times": {"this_property": ["Our DFT code, r²SCAN single point with Bader charges (10 atoms, 432 k-points): 33 s on 4 vCPUs (AMD EPYC)."]}}